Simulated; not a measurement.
{"formula": "WO2", "space_group": "P2_1/c", "property": "magnetic ground state among collinear orders", "method": {"name": "r²SCAN+U (U = 3 eV on W)", "program": "dft", "known_error": "On oxides and halides with a U in our tests, it told rightly whether a magnet has a net moment or is an antiferromagnet in 158 of 184, missed measured ordered moments by 0.3 μB on average, and gave an order to 10 of 11 that really have none. Its competing phases and elements may have used any of our builds. Put on one zero, their energies agreed within 0.13 meV per atom in nine of ten, but about one magnetic run in fifty ended in another state."}, "notes": ["The moments are spins alone, and a site's is that within a sphere whose radius is about 0.4 of its atom's shortest bond. That holds only a third to three quarters of a 4d or 5d ion's spin.", "The values with spin–orbit coupling rest on a further run, with no atom moved and the spins started along c. All the others leave it out.", "A real form can lie above another if it is made at high pressure or temperature. DFT can also misrank two forms, as r²SCAN puts rutile above anatase, and hcp Co above bcc.", "The gap in r²SCAN+U may be too narrow, but a U on Mo or W can also open a gap in a crystal that is really a metal.", "The magnetic orders were compared without spin–orbit coupling, which is strong on W, and can change which is lowest.", "A U can give moments to a compound with one d electron that really has none, as it does the metal SrVO₃, and VO₂, whose ions really pair."], "caution": "Some of these results are doubtful; see the notes after them.", "structure": {"cell": {"a": 5.747, "b": 4.896, "c": 5.686, "beta": 121.09}, "sites": [["W", "4e", 0.2359, 0.0082, 0.0148], ["O", "4e", 0.1076, 0.7168, 0.7311], ["O", "4e", 0.3938, 0.1987, 0.8015]], "relaxed_in": "r²SCAN+U (U = 3 eV on W)", "starting_structure": "a calculated one from the Open Quantum Materials Database"}, "values": {"magnetic_order": "antiferromagnetic", "kind_of_order_is_decided_in_this_method": false, "net_moment_μB_per_formula_unit": 0.0, "site_moments_μB": {"W": [0.7, -0.7]}, "with_spin_orbit": {"sizes_of_spin_moments_μB": {"W": 0.68}}, "without_it_on_the_same_k_points": {"sizes_of_spin_moments_μB": {"W": 0.7}}, "list_of_orders": [{"order": "the ground state's order (spins opposed in all of the W–W pairs at 2.63 Å, none at 3.13 Å, none at 3.68 Å, half at 3.74 Å, none at 3.81 Å and none at 4.73 Å)", "energy_meV_per_magnetic_atom": -173}, {"order": "spins opposed in all of the W–W pairs at 2.63 Å, all at 3.13 Å, all at 3.68 Å, none at 3.74 Å, all at 3.81 Å and all at 4.73 Å", "energy_meV_per_magnetic_atom": -163}, {"order": "spins opposed in all of the W–W pairs at 2.63 Å, none at 3.13 Å, half at 3.68 Å, half at 3.74 Å, half at 3.81 Å and all at 4.73 Å", "energy_meV_per_magnetic_atom": -161}, {"order": "spins opposed in all of the W–W pairs at 2.63 Å, none at 3.13 Å, half at 3.68 Å, half at 3.74 Å, half at 3.81 Å and none at 4.73 Å", "energy_meV_per_magnetic_atom": -160}, {"order": "parallel spins (0.5 μB on W)", "energy_meV_per_magnetic_atom": 0}]}, "ground_state": {"method": "r²SCAN+U", "program": "dft", "energy_above_hull_meV_per_atom": 10}, "notes_on_the_results": {"notes": ["By their coarse meshes of k-points, the list's energies can be several meV off.", "The crystal lies 10 meV per atom above another structure of this formula, one from the Materials Project in space group P4_2/mnm.", "One compound that might be among its lowest competing phases, W₈O₂₁ (from the Materials Project, space group Pbam, with 116 atoms in its primitive cell), went uncalculated, so the energy above the hull may be too low.", "The lowest calculated mixture of competing phases rests on the fitted energy of W, with which that metal's compounds are usually off by 0.1 eV for each of its atoms, and seldom by over 0.3. Alloys and other metal-rich compounds of W are left out in r²SCAN+U, and one of them might lower the mixture.", "The magnetic order is undecided, since a last start reached a state below the one that is given, and no other orders were tried there. Spins are opposed in all of the W–W pairs at 2.63 Å and in none at 3.13 Å. The spins form (100) layers 2.3 to 2.6 Å apart, two up and two down. The pairs that O bridges at over 140° are W–O–W at 3.80 Å (141°), all parallel.", "This is the lowest state, but for one that is told of below, found from 17 collinear starts. The list's distances and energies, per W, are from rougher runs with fewer k-points, on the structure relaxed from parallel spins. With the two compared states relaxed and with the full k-points, this state lies 176 meV per W below parallel spins. The list leaves out further states, from −159 up.", "Relaxed from the opposed order's symmetrised structure, with the net moment held at 8 μB in the primitive cell, the crystal reaches a state with parallel spins that lies 29 meV per W below the state that is given.", "The electrons with a U may settle in several states, and this is the lowest that a search found in this cell.", "A U works against bonds between atoms of Mo or W, and favours moments in their place: in our tests with r²SCAN, it removed the pairs of MoO₂'s measured structure, and took the real La₂Mo₂O₇ from 9 to 67 meV per atom above the hull. This crystal has such bonds, so its energy above the hull is probably too high. Here such atoms have moments and lie near enough to bond, so those moments, the structure and any gap may be false."]}}